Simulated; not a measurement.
{"fragment": "Ni(cyclo[CCHCHCHCH])(CH2CHCH2)", "formula": "NiC8H9", "face": "δ-Ni₂Si(100)", "about": "Part of a network of reactions for the thermal atomic layer deposition of Ni2Si on itself. The slab was cut from the crystal at rev-vdW-DF2's lattice (a = 5.016, b = 3.715, c = 7.040 Å), and is 6.9 Å thick, with its lowest 44% of atoms held and Ni outermost. In rev-vdW-DF2 it had the lowest surface energy, by only 1 to 3%, of 57 endings of 9 low-index faces that aren't polar, each in its smallest cell, at chemical potentials midway between those of the film's equilibria with its two neighbouring solids. In rev-vdW-DF2's tests of this slab with Cl, CO and an adatom, a finer k-mesh than the energies' moved an energy of adsorption by up to 0.007 eV (0.5%), a wider cell (where the site was the same) by 0.009 eV (0.7%), and more held layers by 0.07 eV (5.0%), where the percentages are of those energies' mean size. The film is taken to be this form of the crystal, though it may grow in another, or be amorphous.", "method": "Plane-wave PAW DFT. rev-vdW-DF2 made the structures and vibrations, from starts that learned potentials proposed, and r²SCAN+rVV10, optB88-vdW and RPBE are single points on those structures. optB88-vdW is close kin to rev-vdW-DF2, so their agreement shows little, and RPBE has no dispersion, so it binds large fragments too weakly. A star marks what is adsorbed. Each fragment is alone in its cell on a clean face, where a film that grows is crowded and rough. Energies are electronic, with no zero-point energy unless they say so. The slab is Ni48Si24, with its lowest 32 atoms held, in a cell of 1.05 nm² by 22.5 Å, with a dipole correction. Its k-mesh is 2×2 shifted for structures and 3×3 for energies, which are extrapolated from a Gaussian smearing of 0.2 eV. Each energy had a search for lower electronic states. rev-vdW-DF2's also tested for a magnet, and the other methods have spin only where it found one. Free molecules and solids were relaxed in rev-vdW-DF2 too, in cells and meshes of their own, and each method has one cutoff for them and the slab. Atoms count as bonded within 1.22 times the sum of their covalent radii plus 0.1 Å, and hollows of different stacking aren't told apart. Wavenumbers are with the slab held still, so by the reduced mass the stretch of a bond to one of its atoms is too low, by up to about half where that atom is much the lighter.", "search": "The learned potential PET-MAD relaxed 112 starts, which were made by docking it at random sites. It then tried 96 changes to the lowest. Another learned potential relaxed 144 more starts. DFT relaxed 6 of the proposed structures.", "known_errors": ["Against 9 binding energies of H, O and small molecules on Ru, Rh and Ir, derived from measurements, the mean absolute error was 0.33 eV (29% of the mean size) in rev-vdW-DF2, 0.49 (43%) in r²SCAN+rVV10, 0.33 (29%) in optB88-vdW and 0.29 (25%) in RPBE. In rev-vdW-DF2, all of them were too strong. RPBE's error is mostly that of NH₃ and two alkanes, which it binds too weakly or not at all. In rev-vdW-DF2, 7 differences between them of over 0.2 eV (0.61 on average) were 25% off, and 100% had the right sign. So rev-vdW-DF2 missed our pass mark (0.2 eV and 25%, with differences under 50% off and 85% right in sign). Trends between faces are barely tested. No measured case had a halogen, a precursor or a large ligand, or was on Mo or a compound.", "In all 26 whole reactions that were checked against tabulated enthalpies (of metal halides, carbonyls and RuO₄), all four methods put the way from the gaseous precursor to the film too far uphill, by a mean 1.6 to 1.9 eV a molecule (47% to 57% of the mean size). Their spread doesn't show this error, and how it's shared among the steps is unknown.", "A random 75 early fragments were searched again, about three times as hard and from another seed. In rev-vdW-DF2 that found a state over 0.1 eV lower (3% of a mean formation energy) in 6 of them, by at most 0.8 eV. The larger ones among them had had about 50 to 65 starts on PET-MAD, where later ones have 112."], "first_starts_that_became_something_else_on_PET-MAD": {"Ni(cyclo[CCHCHCHCH])* + CH2CHCH2*": 3, "Ni(cyclo[C(CH2CHCH2)CHCHCHCH])*": 2, "Ni(CH2CHCH)(Cp)*": 1}, "formation_energy_eV": {"reaction": "Ni(solid) + 8 CH4(g) → Ni(cyclo[CCHCHCHCH])(CH2CHCH2)* + 11.5 H2(g)", "rev-vdW-DF2": 7.0, "r²SCAN+rVV10": 7.84, "optB88-vdW": 7.13, "RPBE": 9.64, "range": "2.64 eV, 33% of their mean size (0.84 eV without RPBE)", "signs": "agree"}, "in_rev-vdW-DF2": {"bonded": "Ni to 4 Ni and 2 Si; C to 1 Ni (×5); C to 2 Ni (×2)", "bonds_to_the_slab_Å": {"Ni1–Si(s)": [2.34, 2.34], "Ni1–Ni(s)": [2.62, 2.62, 2.63, 2.67], "C2–Ni(s)": [2.04], "C5–Ni(s)": [2.19], "C10–Ni(s)": [2.28], "C11–Ni(s)": [2.18, 2.31], "C13–Ni(s)": [2.09], "C15–Ni(s)": [2.08], "C17–Ni(s)": [2.21, 2.29]}, "own_bonds_Å": {"C2–C5": 1.4, "Ni1–C7": 2.02, "C5–C7": 1.47, "Ni1–C10": 1.89, "C10–C11": 1.47, "C11–C13": 1.45, "C13–C15": 1.46, "C10–C17": 1.48, "C15–C17": 1.45}, "bader_charge_e": -0.67, "bader_charges_e": {"Ni1": 0.18, "C2": -0.13, "C5": -0.08, "C7": -0.13, "C10": -0.25, "C11": -0.16, "C13": -0.12, "C15": -0.12, "C17": -0.18}, "work_function_eV": {"clean": 4.95, "with_it": 4.2}, "d_band_centre_of_the_bonded_atoms_when_clean_eV": -1.55, "largest_move_of_a_slab_atom_Å": 0.64, "wavenumbers_cm-1": "77 92 98 110 142 144 161 208 242 295 303 315 334 369 400 499 548 583 664 692 705 710 746 757 824 832 848 895 939 939 952 966 987 995 1024 1070 1161 1210 1219 1238 1314 1317 1359 1412 1462 2959 3016 3020 3036 3039 3054 3061 3074 3103", "poses_and_their_eV_above_it_on_the_structures_mesh": [["Ni to 4 Ni and 2 Si; C to 1 Ni (×5); C to 2 Ni (×2)", 0.0], ["Ni to 2 Ni and 2 Si; C to 1 Ni (×5); H to 1 Ni (×2); C to 2 Ni and 1 Si (×2)", 0.25], ["Ni to 3 Ni and 2 Si; C to 1 Ni (×4); C to 2 Ni and 1 Si; C to 2 Ni; H to 1 Ni", 0.43], ["Ni to 3 Ni and 2 Si; C to 1 Ni (×4); C to 2 Ni and 1 Si (×2); H to 1 Ni", 0.46]], "structure_Å": "Ni1 0.00 0.00 0.61; C2 0.99 3.51 2.12; H3 0.68 4.53 2.37; H4 2.03 3.27 2.35; C5 0.03 2.48 2.11; H6 -1.02 2.78 2.19; C7 0.30 1.05 2.30; H8 1.36 0.84 2.54; H9 -0.37 0.60 3.04; C10 -1.11 -1.35 1.33; C11 -0.88 -2.77 1.62; H12 0.07 -3.15 2.01; C13 -2.15 -3.41 1.91; H14 -2.26 -4.30 2.53; C15 -3.19 -2.39 1.87; H16 -4.09 -2.48 2.48; C17 -2.56 -1.13 1.53; H18 -2.93 -0.18 1.92; Ni(s) -0.45 -0.53 -1.92; Ni(s) 1.24 1.27 -1.32; Si(s) -0.97 1.69 -0.68; Si(s) 1.78 -0.92 -0.60; Ni(s) -2.45 -0.12 -0.43; Ni(s) 0.00 -2.44 -0.34; Ni(s) 0.59 3.27 0.14; Ni(s) -1.68 -4.27 0.07; Ni(s) -4.11 -1.95 0.05"}, "notes_on_the_results": {"doubts": ["It has a ring that lies on the slab, and holds its Ni by only one carbon, so it's well on the way to splitting."]}, "run_times": ["a search for a fragment's poses with the learned potential PET-MAD (90 atoms): 893 s on 16 vCPUs (AMD EPYC).", "relaxations with a learned potential, and not DFT (90 atoms): 17 s on one shared H100.", "rev-vdW-DF2 relaxation of a slab, 7 runs (72 to 90 atoms): 23 to 218 s each on 16 vCPUs (AMD EPYC, Intel Xeon).", "rev-vdW-DF2 single point on a slab, with a search for lower electronic states, 3 runs (72 to 90 atoms): 21 to 253 s each on 16 vCPUs (AMD EPYC).", "r²SCAN+rVV10 single point on a slab, with a search for lower electronic states, 2 runs (72 to 90 atoms): 89 to 110 s each on 16 vCPUs (AMD EPYC).", "optB88-vdW single point on a slab, with a search for lower electronic states, 2 runs (72 to 90 atoms): 32 to 39 s each on 16 vCPUs (AMD EPYC).", "RPBE single point on a slab, with a search for lower electronic states, 2 runs (72 to 90 atoms): 26 to 28 s each on 16 vCPUs (AMD EPYC).", "rev-vdW-DF2 force constants of an adsorbate by finite differences in the DFT code, 3 runs (90 atoms): 419 to 507 s each on 16 vCPUs (AMD EPYC)."]}